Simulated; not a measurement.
{"formula": "CaCO3", "space_group": "Pnma", "property": "point defect", "of": {"defect": "F on O's site", "site": ["O", "4c", 0.0972, 0.25, 0.5769]}, "method": {"name": "DD-RSH-CAM supercell at one k-point, with the atoms held where r²SCAN left them after a search in PBEsol, and corrected for its size", "program": "VASP 6.6.1, with our DFT code for the band gap and the permittivities, and pydefect 0.10.1 for the correction", "known_error": "Seventeen donors' levels were 0.19 eV from measured ones on average, but the six deeper than 0.1 eV were 0.4 off and the worst 1.7."}, "notes": ["The study in r²SCAN has these doubts. A charge more negative than −1 would be unusual for this defect, and isn't counted. Its last electrons may be trapped on the host's atoms beside it. Whether a charge more negative than −1 is stable isn't known, since that turns on an energy that this method can't give. The hybrid ran only on its structures, so a level beside a charge of −2 isn't settled here either.", "Only the nearest neighbours are listed, so longer bonds may be left out.", "In our tests on nine oxides of Zn, Cd or main-group metals, DD-RSH-CAM's gap was always wider than the measured one, by 0.7 eV on average. So this gap may be too wide, and levels may lie nearer one edge or both than is given.", "The remaining notes are on the crystal's structure and ground state.", "The gap in r²SCAN is typically 20 to 30% too narrow, by our tests."], "caution": "Some of these results are doubtful; see the notes after them.", "structure": {"cell": {"a": 5.694, "b": 4.956, "c": 7.945}, "sites": [["Ca", "4c", 0.2404, 0.25, 0.0848], ["C", "4c", 0.0866, 0.25, 0.7377], ["O", "4c", 0.0972, 0.25, 0.5769], ["O", "8d", 0.0884, 0.0258, 0.8195]], "relaxed_in": "r²SCAN", "starting_structure": "a measured one from the Crystallography Open Database"}, "values": {"host_band_gap_eV": 9.05, "stable_charges": [1, -1], "further_charges_may_be_stable": true, "transition_levels": [{"charges": "+1/-1", "above_valence_band_eV": 5.17, "below_conduction_band_eV": 3.89}]}, "ground_state": {"method": "r²SCAN", "program": "our DFT code", "energy_above_hull_meV_per_atom": 0, "magnetic_order": "none"}, "notes_on_the_results": {"notes": ["Charges from +1 to −3 were calculated, in a supercell of 80 atoms whose images lie 9.9 Å apart. There, at one mean-value k-point, away from Γ, VASP relaxed 19 defect structures with PBEsol, and then, with r²SCAN, the best at each charge that the defect held. A relaxation stops, often at its first step in the second functional, once it is predicted to gain under 4 meV more in the first or 8 meV in the second, and that gain is counted. One that runs out of steps may have up to 50 meV left. The size correction (after Kumagai and Oba) uses a static permittivity of 6.9 to 12.1 by axis. Of two sites it is on the one that is lowest at a charge of +1, by 0.04 eV in PBEsol. Its other charges were started only there, and on another site its levels may differ.", "VASP then ran DD-RSH-CAM on five of the defect's structures and on the perfect cell, with the atoms held. Those are the states that were stable in r²SCAN or might become so, and the hybrid hasn't tested any other charge. The valence-band top is the perfect cell's highest level, moved by r²SCAN's step from its k-point to the true top, and the gap of 9.1 eV is DD-RSH-CAM's by our DFT code. DD-RSH-CAM's share of exact exchange falls from 100% at short range to 36% at long range, which is the inverse of the crystal's electronic permittivity, and is half way between at 0.3 Å.", "As the Fermi level rises through the gap, the defect's charge seems to go from +1 to −1, then −2, then −3. (+1/−1) lies 5.17 eV above the valence-band top and 3.89 eV below the conduction-band bottom. It takes more than one electron at once (negative U), and there the charge 0 lies 0.55 eV higher. (−1/−2) isn't settled, and came out 7.98 eV above the valence-band top and 1.07 eV below the conduction-band bottom. (−2/−3) isn't settled, and came out 8.32 eV above the valence-band top and 0.73 eV below the conduction-band bottom.", "Counting from the valence-band top, the study from r²SCAN's energies, in HSE06's gap of 6.2 eV, has (+1/−1) at 3.23 eV; (−1/−2) at 5.86 eV. That puts (+1/−1) 2.98 eV and (−1/−2) 0.36 eV below HSE06's conduction-band bottom. Not all of that study's levels are settled.", "At a charge of +1, it has 1 C at 1.43 Å, where O had 1 C at 1.28 Å. At a charge of −1, it has 2 Ca at 2.20 to 2.46 Å, 1 C at 2.27 Å and 1 O at 2.68 Å, where O had 1 C at 1.28 Å, 1 O at 2.23 Å and 1 Ca at 2.65 Å, and lies 0.5 Å off the site, and one C atom has moved 0.8 Å away from the defect's site. At a charge of −2, with one unpaired electron and 59% of the atoms' spin on one C, it has 2 Ca at 2.15 to 2.42 Å and 1 C at 2.49 Å, where O had 1 C at 1.28 Å, and lies 0.7 Å off the site, and one C atom has moved 0.8 Å away from the defect's site. At a charge of −3, it has 3 Ca at 2.16 to 2.39 Å and 3 O at 2.47 to 2.58 Å, where O had 1 C at 1.28 Å (of which 1 C is now 2.94 Å away), and lies 1.5 Å off the site, and 2 C atoms have moved 0.6 to 0.7 Å off their sites.", "At a charge of +1, DD-RSH-CAM leaves a force of 1.7 eV/Å, net of any in the perfect cell, on an atom, so that state might gain up to some tenths of an eV by relaxing."]}, "run_times": {"this_property": ["Our DFT code, r²SCAN DFPT permittivity and Born charges with their ground state (20 atoms, 54 k-points, further k-points of its own for the field's response): 39 s on 4 vCPUs (Intel Xeon 6975P-C).", "Our DFT code, RPA@r²SCAN dielectric matrix at one q-point with its ground state (20 atoms, 2 k-points, 935 empty bands, 150 eV screening cutoff): 15 s on 16 vCPUs (AMD EPYC).", "Our DFT code, DD-RSH-CAM single point (20 atoms, 24 k-points): 32 s on 16 vCPUs (Intel Xeon).", "Our DFT code, DD-RSH-CAM's screened stand-in single point with band energies (20 atoms, 24 k-points, bands at 1 k-point): 54 s on 16 vCPUs (Intel Xeon).", "Our DFT code, r²SCAN single point (20 atoms, 54 k-points): 15 s on 4 vCPUs (Intel Xeon).", "Our DFT code, HSE06 single point with band energies (20 atoms, 24 k-points, bands at 1 k-point): 47 s on 16 vCPUs (Intel Xeon).", "Our DFT code, r²SCAN single point with band energies (20 atoms, 90 k-points, bands at 4 k-points): 27 s on 4 vCPUs (Intel Xeon).", "Our DFT code, r²SCAN DFPT Γ-point phonons, permittivity and Born charges with their ground state (20 atoms, 54 k-points, further k-points of its own for the field's response): 48 s on 16 vCPUs (Intel Xeon).", "pydefect, finite-size charge corrections, 24 runs: 2 to 3 s each on 4 vCPUs, summing to 54 s.", "Its runs, timed or not, include those on the perfect crystal, and the semilocal search for the defect's structures."]}}